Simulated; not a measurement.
{"material": "A free film of polar orthorhombic (Pca2₁) HfO2 with (101) faces, 8 layers of cations thick, at its crystal's own lattice, with 3 × (HF taken up) on each face of the cell", "series": ["A free film of polar orthorhombic (Pca2₁) HfO2 with (101) faces, 8 layers of cations thick, at its crystal's own lattice, with both faces ended alike. What changes is the ending.", "A free film of HfO2 with faces that come from the fluorite cube's {110}, 8 layers of cations thick, at its crystal's own lattice, with 3 × (HF taken up) on each face of the cell. What changes is the phase and its face.", "A free film of polar orthorhombic (Pca2₁) HfO2 with (101) faces, 8 layers of cations thick, at its crystal's own lattice, with n × (HF taken up) on each face of the cell. What changes is the number n.", "A free film of a compound in the phase polar orthorhombic (Pca2₁) with (101) faces, 8 layers of cations thick, at its crystal's own lattice, with 3 × (HF taken up) on each face of the cell. What changes is the compound."], "method": "Plane-wave PAW DFT in VASP 6.6.1, with static nuclei and a 600 eV cutoff, on a neutral periodic film of Hf16O32F6H6 with 14 Å of vacuum and a dipole correction. It was cut from the crystal's r²SCAN+rVV10 structure (indexed on a cell of 5.225, 5.015 and 5.038 Å at 90.0°, 90.0° and 90.0°), with a face of 5.015 × 7.258 Å at 90.0°. Energies are on a 2×1 k-mesh that is shifted off Γ. Levels are on a 2×2 one with Γ, which can miss a band's edge, and so are HSE06's energies, as differences from r²SCAN+rVV10's. One-shot HSE06 is HSE06's energy and levels on r²SCAN+rVV10's orbitals, without self-consistency. There is no vibrational energy, substrate or electrode. The learned potential PET-MAD, with an electrostatic term of ours, relaxed 1678 arrangements of a face on 2 cuts of the crystal, with the inside held, and then 94 whole films. It also relaxed 16 starts made from the forms that like films take at another thickness or strain, in a smaller cell or in a like compound. This film comes from such a start. With steps from PET-MAD, r²SCAN+rVV10 relaxed 10 structures, and this is the lowest that keeps the phase. The others ended +0.02, +0.03, -0.14, -0.14, +0.35, +0.51, +0.56, +1.00 and -1.51 eV from it. One that only DFT keeps may have little or no barrier against leaving its phase. No larger cell was searched, and no other phase unless this film or a like one fell into it. Every atom was free, with no symmetry. The other functionals' values are single points on that structure and on its crystal's. By our own marks, a film keeps its phase if at most a twentieth of its middle layers' bonds break, as few are new, and as vectors they lie within 0.35 Å of the crystal's on average. A bond that moves by over 1.2 Å counts as broken.", "known_errors": ["We have no measured energy for this sort of ending.", "The crystals' ionisation energies in HSE06, one-shot or self-consistent, against 9 from photoemission on oxides and GaN: 7% off on average (our mark is 10%), and 3 are too large in size; the changes between them are 71% off (mark 50%), and 24 of 27 go the right way. This missed our marks.", "A search with twice the effort, from another seed, found a lower form, by over 0.02 J/m², in 3 of 34 films with an ending or moved ions that keep their phase. The largest gain was 0.09 J/m², or 8% of their mean surface energy.", "The records give the forms so found, but a film with no such start may have missed as much.", "With hydrogen on the faces, the levels depend on which of several nearly tied arrangements is lowest. In 33 of our first 94 watered films with several forms, those within 0.1 eV of each other differed by over 0.5 eV in the vacuum's step, and by up to 1.9 eV, or 30% of an ionisation energy.", "In PBEsol, Quantum ESPRESSO's energies for each area differ from VASP's by 1.1% on average, in 82 of our bare films.", "On average over the 348 of our bare HfO2 films that had both, one-shot HSE06 differs from self-consistent HSE06 by 0.3% in the energy for each area, +0.05 eV (+0.6%) in the ionisation energy and +0.13 eV (+2.5%) in the gap.", "Another code, our DFT code, with its own PAW files, puts the polar, antipolar and tetragonal crystals' r²SCAN+rVV10 energies over the monoclinic's within 2.1 meV per cation of VASP's, and within 3.5%."], "doubts": ["Some of these results are doubtful; see the notes after them."], "thickness_at_the_crystal's_density_nm": 1.45, "r²SCAN+rVV10_phase": "Of the 81 bonds that its middle has as cut, it has broken 0, and it has made 0 new. As vectors they lie 0.26 Å from the crystal's. The coordination there is 6.4. So it keeps its phase. It is only metastable, as another film that was found lies 1.51 eV a cell (94 meV per cation) lower in r²SCAN+rVV10, at the same lattice. Of the 81 bonds that that one's middle has as cut, it has broken 17, and it has made 8 new. As vectors they lie 0.71 Å from the crystal's. The coordination there is 6.8. So it has left its phase, as it was cut. Of the compound's crystals that we calculated, each turned and strained to fit, the nearest to its middle is polar orthorhombic (Pca2₁), with the atoms a root-mean-square 0.05 Å off, and the next is rhombohedral (R3), at 0.28 Å. So it may be the same phase turned or shifted.", "energies": {"about": "The film's energy over that of its crystal and the gases, for the area of its two faces, so it's their mean. The cell takes up 6 HF, as free molecules at 0 K.", "excess_energy_J_per_m2": {"r²SCAN+rVV10": -0.626, "r²SCAN": -0.751, "PBEsol": -0.659, "LDA": -0.849, "one-shot HSE06": -0.665}, "the_compound's_usual_phase": "monoclinic (P2₁/c)", "the_film's_energy_over_that_phase's_crystal_and_the_gases_meV_per_cation": {"r²SCAN+rVV10": -132.9, "r²SCAN": -151.6, "PBEsol": -127.1, "LDA": -192.5, "one-shot HSE06": -117.0}, "its_own_crystal's_part_of_that_meV_per_cation": {"r²SCAN+rVV10": 44.8, "r²SCAN": 61.7, "PBEsol": 60.0, "LDA": 48.6, "one-shot HSE06": 71.9}, "coverage": "8.24 × (HF taken up) per nm²", "energy_of_the_change_from_the_bare_film_eV": {"for": "each (HF taken up)", "r²SCAN+rVV10": -2.268, "r²SCAN": -2.157, "PBEsol": -1.99, "LDA": -2.313, "one-shot HSE06": -1.966, "methods_agree_on_the_sign": "yes"}}, "r²SCAN+rVV10_stress": {"about": "The film's stress beyond its crystal's, as the mean of its two faces. It's positive where a face would shrink, and x is along the cell's first axis.", "excess_stress_N_per_m": {"xx": -1.59, "yy": -0.64, "xy": -0.2}}, "r²SCAN+rVV10_polarisation": {"the_crystal's_bound_charge_by_formal_charges": "0.91 e on each face of the cell (40 μC/cm²), positive on the bottom", "cations'_mean_shift_against_the_anions_along_x_y_and_the_normal_A": {"in_the_crystal": [0.0, -0.199, -0.207], "in_the_film's_middle": [-0.022, -0.134, -0.06]}, "about_that_shift": "The film's is the crystal's, plus the mean change in each middle cation's offset from the centre of the 8 anions that are its nearest in the unstrained crystal.", "that_shift_in_the_middle_along_the_crystal's_as_percent_of_it": 47}, "levels_eV": {"the_top's_vacuum_over_the_bottom's": {"r²SCAN+rVV10": 2.47, "r²SCAN": 2.47, "PBEsol": 2.31, "LDA": 2.31}, "about_the_edges": "Against the vacuum beside each face. The film's own edges are its last filled and first empty levels, wherever in the film they lie. The crystal's edges are those of the bulk, placed by the mean potential at the middle layers' cations, so they leave out surface states and confinement.", "the_film's_own_edges": {"r²SCAN+rVV10": {"top": {"ionisation_energy": 7.99, "electron_affinity": 4.08}, "bottom": {"ionisation_energy": 5.52, "electron_affinity": 1.61}, "gap": 3.91}, "one-shot HSE06": {"top": {"ionisation_energy": 8.75, "electron_affinity": 3.53}, "bottom": {"ionisation_energy": 6.29, "electron_affinity": 1.06}, "gap": 5.22}}, "the_crystal's_edges": {"r²SCAN+rVV10": {"top": {"ionisation_energy": 8.46, "electron_affinity": 3.55}, "bottom": {"ionisation_energy": 5.99, "electron_affinity": 1.08}, "gap": 4.91}, "one-shot HSE06": {"top": {"ionisation_energy": 9.21, "electron_affinity": 3.06}, "bottom": {"ionisation_energy": 6.75, "electron_affinity": 0.59}, "gap": 6.15}}, "change_in_the_crystal's_ionisation_energy_from_the_bare_film_as_the_faces'_mean": {"r²SCAN+rVV10": 0.45, "one-shot HSE06": 0.45, "methods_agree_on_the_sign": "yes"}}, "r²SCAN+rVV10_structure": {"about": "Coordinations are Hoppe's effective ones, with their weighted bond lengths. An anion's charge is Bader's, with its hydrogens'. A face's anions are those down to 1.2 Å under its outer layer of cations.", "space_group_within_0.05_A": "P1", "its_cut_leaves_two_like_faces": false, "the_crystal": {"coordination": 6.8, "bond_A": 2.131, "bader_charge_e": 2.66, "anions": ["4 O on 3 cations at 2.10 Å, -1.32 e", "4 O on 4 cations at 2.17 Å, -1.34 e"]}, "layers_of_cations_from_the_top": {"coordination": [6.3, 6.4, 6.5, 6.2, 6.4, 6.5, 6.5, 6.2], "bond_A": [2.086, 2.127, 2.117, 2.111, 2.115, 2.12, 2.112, 2.079], "bader_charge_e": [2.71, 2.67, 2.67, 2.66, 2.66, 2.66, 2.66, 2.71]}, "spacings_between_them_A": [1.721, 1.903, 1.802, 1.844, 1.85, 1.847, 1.715], "their_changes_from_the_crystal's_percent": [-5.1, 4.9, -0.6, 1.7, 2.0, 1.8, -5.4], "each_face's_anions_and_any_foreign_ones_inside": {"top": ["2 F on 1 cation at 1.96 Å, -0.73 e", "1 F on 2 cations at 2.18 Å, -0.77 e", "3 O on 3 cations at 2.07 Å, -1.30 e", "1 OH on 3 cations at 2.30 Å, -0.67 e", "1 OH2 on 1 cation at 2.24 Å, +0.06 e"], "bottom": ["2 F on 1 cation at 1.97 Å, -0.74 e", "1 F on 2 cations at 2.13 Å, -0.76 e", "2 O on 3 cations at 2.07 Å, -1.31 e", "1 OH on 3 cations at 2.28 Å, -0.68 e", "1 OH2 on 1 cation at 2.28 Å, +0.06 e"]}, "cell_A": [[5.015, 0.0, 0.0], [0.0, 7.258, 0.0], [0.0, 0.0, 31.5]], "fractional_positions": {"H": "0.5517 0.0588 0.7780; 0.3033 0.1834 0.7671; 0.3610 0.5034 0.7461; 0.6579 0.7821 0.2793; 0.6517 0.0777 0.2470; 0.4293 0.9674 0.2220", "O": "0.5003 0.1831 0.7695; 0.4810 0.4996 0.7222; 0.9655 0.5201 0.7050; 0.6113 0.0155 0.6956; 0.0725 0.2167 0.6749; 0.5017 0.7139 0.6574; 0.5415 0.2963 0.6509; 0.0019 0.7905 0.6479; 0.9710 0.4756 0.6105; 0.5319 0.9848 0.6008; 0.0487 0.0821 0.5950; 0.4864 0.5187 0.5884; 0.0392 0.7433 0.5548; 0.4734 0.2377 0.5400; 0.9518 0.3408 0.5338; 0.5195 0.7795 0.5331; 0.9509 0.0044 0.4992; 0.5233 0.4991 0.4820; 0.0452 0.6063 0.4750; 0.4733 0.0332 0.4739; 0.0524 0.2637 0.4408; 0.4753 0.7614 0.4243; 0.9509 0.8681 0.4181; 0.5321 0.2875 0.4159; 0.9776 0.5152 0.3770; 0.5163 0.0139 0.3639; 0.4856 0.5522 0.3622; 0.0339 0.1284 0.3577; 0.0497 0.7887 0.3245; 0.4224 0.2857 0.3113; 0.5324 0.7862 0.3025; 0.4578 0.0596 0.2436", "F": "0.6746 0.8061 0.7685; 0.9997 0.2252 0.7617; 0.1260 0.8903 0.7184; 0.8848 0.4223 0.3005; 0.9505 0.0640 0.2685; 0.2749 0.5780 0.2488", "Hf": "0.7510 0.2693 0.7141; 0.7581 0.7575 0.7090; 0.2376 0.4905 0.6581; 0.2821 0.9980 0.6557; 0.7442 0.7334 0.5996; 0.7309 0.2613 0.5934; 0.2520 0.9953 0.5434; 0.2601 0.5208 0.5352; 0.7390 0.2501 0.4835; 0.7315 0.7822 0.4780; 0.2640 0.5093 0.4256; 0.2658 0.0407 0.4185; 0.7449 0.7706 0.3682; 0.7147 0.2955 0.3586; 0.2435 0.5472 0.3098; 0.2587 0.0270 0.3083"}}, "notes_on_the_results": {"doubts": ["By formal charges, the crystal's polarisation and any moved ions leave over 11 μC/cm² on each face. So its energy and stress include those of the field and the changed polarisation throughout it, and aren't its faces' own.", "Any faces with which it leaves its phase are passed over, so its faces needn't be those that it has at other thicknesses.", "The bare film that its change counts from is only metastable, 0.27 J/m² over one that has left the phase, in r²SCAN+rVV10.", "No barrier towards the lower film was calculated, so this one may only rest on a shoulder on the way there."]}, "run_times": ["a crystal's r²SCAN+rVV10 relaxation in VASP, with steps from PET-MAD, 6 runs (12 atoms): 264 to 519 s each on 8 vCPUs (AMD EPYC).", "a search of the faces with the learned potential PET-MAD, 6 runs (48 to 60 atoms): 256 to 1,281 s each on 16 vCPUs (AMD EPYC, Intel Xeon).", "a film's r²SCAN+rVV10 relaxation in VASP, with steps from PET-MAD, 17 runs (48 to 60 atoms): 435 to 2,219 s each on 16 vCPUs (AMD EPYC, Intel Xeon).", "relaxations with the learned potential PET-MAD, 10 runs (48 to 60 atoms): 52 to 161 s each on 8 vCPUs (AMD EPYC, Intel Xeon).", "a film's single points in VASP, in r²SCAN+rVV10, r²SCAN, PBEsol and the LDA, with Bader's charges by critic2, 2 runs (48 to 60 atoms): 699 to 868 s each on 16 vCPUs (AMD EPYC).", "a film's one-shot HSE06 single point in VASP, after one in r²SCAN+rVV10, 2 runs (48 to 60 atoms): 461 to 836 s each on 16 vCPUs (Intel Xeon).", "a crystal's single points in VASP, in r²SCAN+rVV10, r²SCAN, PBEsol and the LDA, with Bader's charges by critic2, 2 runs (12 atoms): 183 to 257 s each on 8 vCPUs (AMD EPYC).", "a crystal's one-shot HSE06 single point in VASP, after one in r²SCAN+rVV10, 3 runs (12 atoms): 124 to 227 s each on 8 vCPUs (AMD EPYC).", "a crystal's r²SCAN+rVV10 relaxation in VASP, with steps from PET-MAD, 3 runs (12 to 24 atoms): 415 to 482 s each on 16 vCPUs (AMD EPYC).", "a crystal's single points in VASP, in r²SCAN+rVV10, r²SCAN, PBEsol and the LDA, with Bader's charges by critic2 (12 atoms): 176 s on 16 vCPUs (AMD EPYC).", "a film's HSE06 single point in VASP, after one in r²SCAN+rVV10 (48 atoms): 3,034 s on 32 vCPUs (Intel Xeon).", "a crystal's HSE06 single point in VASP, after one in r²SCAN+rVV10 (12 atoms): 751 s on 32 vCPUs (AMD EPYC).", "a molecule's r²SCAN+rVV10 relaxation in VASP, and its single points in the other functionals (2 atoms): 496 s on 16 vCPUs (AMD EPYC)."]}